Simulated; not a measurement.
{"formula": "LiCoPO4", "space_group": "Pnma", "property": "infrared spectrum", "method": {"name": "r²SCAN+U (U = 2.3 eV on Co), from the harmonic vibrations at Γ and the Born charges, with those charges from Berry phases, and with the electronic permittivity in HSE06", "program": "dft", "known_error": "In our tests of r²SCAN on 200 measured infrared and Raman lines of 41 crystals, half of the frequencies were within 1.6% and nine in ten within 7%, soft ones worst, but no intensity was compared with a measurement; none of those tests was on a magnet."}, "notes": ["In our tests HSE06's electronic permittivity was 5% below the measured one in MnO, and 7 to 25% below PBEsol+U's in four oxides.", "By symmetry, the optical modes are 11Ag + 7B1g + 11B2g + 7B3g, seen in Raman spectra alone; 13B1u + 9B2u + 13B3u, seen in infrared spectra alone; and 10Au, seen in neither.", "Only a few kinds of bond are examined in naming a mode's motion, so it may also stretch others.", "The lines are at their harmonic, transverse frequencies. Stability away from Γ wasn't calculated. Intensities are areas, averaged over directions and for a mole of the formula as it's written. A relative one has the largest as 100, and is null where symmetry forbids the line. Brackets give the direction of the field that is absorbed. Only the main shares of the kinetic energy are given.", "The remaining notes are on the crystal's structure and ground state.", "In our tests on oxides, the gap in r²SCAN with a U missed measured ones by 0.5 eV on average, and was about as often too wide as too narrow.", "r²SCAN+U can choose the wrong magnetic order, or give one to a crystal that really has none."], "caution": "Some of these results are doubtful; see the notes after them.", "values": {"infrared_active_lines": 35, "strongest_line_cm-1": 934, "its_intensity_km_per_mol": 881, "total_intensity_km_per_mol": 4280, "highest_polar_longitudinal_frequency_cm-1": 1176, "lines": [{"frequency_cm-1": 102, "symmetry": "Ag", "relative_intensity": null, "raman_active": true, "kinetic_energy": "Co 52%, O 36%"}, {"frequency_cm-1": 104, "symmetry": "Au", "relative_intensity": null, "raman_active": false, "kinetic_energy": "O 40%, Co 26%, P 24%", "motion": "shifts PO₄ groups"}, {"frequency_cm-1": 112, "symmetry": "B3g", "relative_intensity": null, "raman_active": true, "kinetic_energy": "Co 55%, O 37%"}, {"frequency_cm-1": 143, "symmetry": "B3u (∥ a)", "relative_intensity": 1, "raman_active": false, "kinetic_energy": "O 53%, P 27%", "motion": "shifts PO₄ groups"}, {"frequency_cm-1": 154, "symmetry": "B1g", "relative_intensity": null, "raman_active": true, "kinetic_energy": "O 87%", "motion": "turns PO₄ groups"}, {"frequency_cm-1": 158, "symmetry": "Ag", "relative_intensity": null, "raman_active": true, "kinetic_energy": "Co 67%, O 20%"}, {"frequency_cm-1": 164, "symmetry": "B2g", "relative_intensity": null, "raman_active": true, "kinetic_energy": "Co 47%, O 34%, P 19%"}, {"frequency_cm-1": 167, "symmetry": "B2g", "relative_intensity": null, "raman_active": true, "kinetic_energy": "Co 56%, O 32%"}, {"frequency_cm-1": 167, "symmetry": "B1g", "relative_intensity": null, "raman_active": true, "kinetic_energy": "Co 56%, O 35%"}, {"frequency_cm-1": 176, "symmetry": "B1u (∥ c)", "relative_intensity": 1, "raman_active": false, "kinetic_energy": "Co 82%"}, {"frequency_cm-1": 180, "symmetry": "B3g", "relative_intensity": null, "raman_active": true, "kinetic_energy": "O 82%", "motion": "turns PO₄ groups"}, {"frequency_cm-1": 186, "symmetry": "Au", "relative_intensity": null, "raman_active": false, "kinetic_energy": "O 60%, Li 20%, Co 16%"}, {"frequency_cm-1": 191, "symmetry": "B2u (∥ b)", "relative_intensity": 12, "raman_active": false, "kinetic_energy": "Li 73%, O 19%"}, {"frequency_cm-1": 194, "symmetry": "B3u (∥ a)", "relative_intensity": 0, "raman_active": false, "kinetic_energy": "Co 89%"}, {"frequency_cm-1": 195, "symmetry": "Au", "relative_intensity": null, "raman_active": false, "kinetic_energy": "Li 80%"}, {"frequency_cm-1": 201, "symmetry": "B2u (∥ b)", "relative_intensity": 0, "raman_active": false, "kinetic_energy": "Li 48%, O 27%, Co 25%"}, {"frequency_cm-1": 203, "symmetry": "B1u (∥ c)", "relative_intensity": 1, "raman_active": false, "kinetic_energy": "O 39%, Co 28%, P 25%", "motion": "shifts PO₄ groups"}, {"frequency_cm-1": 218, "symmetry": "B2u (∥ b)", "relative_intensity": 0, "raman_active": false, "kinetic_energy": "O 55%, Li 44%"}, {"frequency_cm-1": 219, "symmetry": "Au", "relative_intensity": null, "raman_active": false, "kinetic_energy": "O 56%, Co 23%, Li 21%"}, {"frequency_cm-1": 225, "symmetry": "Ag", "relative_intensity": null, "raman_active": true, "kinetic_energy": "O 43%, Co 40%, P 17%", "motion": "shifts PO₄ groups"}, {"frequency_cm-1": 228, "symmetry": "Au", "relative_intensity": null, "raman_active": false, "kinetic_energy": "Li 65%, O 31%"}, {"frequency_cm-1": 234, "symmetry": "B2g", "relative_intensity": null, "raman_active": true, "kinetic_energy": "O 59%, Co 23%, P 18%"}, {"frequency_cm-1": 242, "symmetry": "B3u (∥ a)", "relative_intensity": 38, "raman_active": false, "kinetic_energy": "Li 36%, O 27%, Co 26%"}, {"frequency_cm-1": 243, "symmetry": "B2u (∥ b)", "relative_intensity": 5, "raman_active": false, "kinetic_energy": "O 42%, Li 30%, Co 21%"}, {"frequency_cm-1": 245, "symmetry": "B1u (∥ c)", "relative_intensity": 2, "raman_active": false, "kinetic_energy": "Co 32%, O 31%, Li 26%"}, {"frequency_cm-1": 248, "symmetry": "B3g", "relative_intensity": null, "raman_active": true, "kinetic_energy": "O 64%, Co 18%, P 18%"}, {"frequency_cm-1": 251, "symmetry": "B1g", "relative_intensity": null, "raman_active": true, "kinetic_energy": "O 67%, P 23%", "motion": "shifts PO₄ groups"}, {"frequency_cm-1": 254, "symmetry": "B1u (∥ c)", "relative_intensity": 11, "raman_active": false, "kinetic_energy": "O 55%, Li 43%"}, {"frequency_cm-1": 255, "symmetry": "Ag", "relative_intensity": null, "raman_active": true, "kinetic_energy": "O 63%, Co 23%"}, {"frequency_cm-1": 274, "symmetry": "B3u (∥ a)", "relative_intensity": 0, "raman_active": false, "kinetic_energy": "O 52%, Li 33%"}, {"frequency_cm-1": 281, "symmetry": "Ag", "relative_intensity": null, "raman_active": true, "kinetic_energy": "O 74%", "motion": "stretches Co–O"}, {"frequency_cm-1": 293, "symmetry": "B2g", "relative_intensity": null, "raman_active": true, "kinetic_energy": "Co 53%, O 32%"}, {"frequency_cm-1": 296, "symmetry": "B3u (∥ a)", "relative_intensity": 1, "raman_active": false, "kinetic_energy": "Li 61%, Co 22%, O 16%"}, {"frequency_cm-1": 303, "symmetry": "B1u (∥ c)", "relative_intensity": 2, "raman_active": false, "kinetic_energy": "Li 65%, P 18%"}, {"frequency_cm-1": 306, "symmetry": "B1g", "relative_intensity": null, "raman_active": true, "kinetic_energy": "O 77%, Co 23%", "motion": "turns PO₄ groups"}, {"frequency_cm-1": 308, "symmetry": "B2g", "relative_intensity": null, "raman_active": true, "kinetic_energy": "O 76%, Co 16%", "motion": "stretches Co–O"}, {"frequency_cm-1": 320, "symmetry": "B3g", "relative_intensity": null, "raman_active": true, "kinetic_energy": "O 84%", "motion": "stretches Co–O"}, {"frequency_cm-1": 331, "symmetry": "Au", "relative_intensity": null, "raman_active": false, "kinetic_energy": "O 68%, Co 23%", "motion": "turns PO₄ groups"}, {"frequency_cm-1": 346, "symmetry": "B2u (∥ b)", "relative_intensity": 6, "raman_active": false, "kinetic_energy": "O 85%", "motion": "turns PO₄ groups"}, {"frequency_cm-1": 349, "symmetry": "B3u (∥ a)", "relative_intensity": 1, "raman_active": false, "kinetic_energy": "Li 48%, O 48%"}, {"frequency_cm-1": 355, "symmetry": "B1u (∥ c)", "relative_intensity": 29, "raman_active": false, "kinetic_energy": "Li 47%, O 42%"}, {"frequency_cm-1": 401, "symmetry": "B1g", "relative_intensity": null, "raman_active": true, "kinetic_energy": "O 98%", "motion": "bends PO₄ groups"}, {"frequency_cm-1": 423, "symmetry": "Au", "relative_intensity": null, "raman_active": false, "kinetic_energy": "Li 57%, O 43%"}, {"frequency_cm-1": 425, "symmetry": "B2u (∥ b)", "relative_intensity": 20, "raman_active": false, "kinetic_energy": "Li 81%, O 19%"}, {"frequency_cm-1": 433, "symmetry": "B3g", "relative_intensity": null, "raman_active": true, "kinetic_energy": "O 94%", "motion": "bends PO₄ groups"}, {"frequency_cm-1": 438, "symmetry": "Au", "relative_intensity": null, "raman_active": false, "kinetic_energy": "O 69%, Li 31%", "motion": "bends PO₄ groups"}, {"frequency_cm-1": 450, "symmetry": "B2g", "relative_intensity": null, "raman_active": true, "kinetic_energy": "O 97%", "motion": "bends PO₄ groups"}, {"frequency_cm-1": 454, "symmetry": "Ag", "relative_intensity": null, "raman_active": true, "kinetic_energy": "O 96%", "motion": "bends PO₄ groups"}, {"frequency_cm-1": 457, "symmetry": "B2u (∥ b)", "relative_intensity": 9, "raman_active": false, "kinetic_energy": "O 88%", "motion": "bends PO₄ groups"}, {"frequency_cm-1": 468, "symmetry": "B3u (∥ a)", "relative_intensity": 9, "raman_active": false, "kinetic_energy": "Li 78%, O 19%"}, {"frequency_cm-1": 480, "symmetry": "B1u (∥ c)", "relative_intensity": 7, "raman_active": false, "kinetic_energy": "Li 54%, O 45%"}, {"frequency_cm-1": 493, "symmetry": "B1u (∥ c)", "relative_intensity": 15, "raman_active": false, "kinetic_energy": "O 70%, Li 29%", "motion": "bends PO₄ groups"}, {"frequency_cm-1": 503, "symmetry": "B3u (∥ a)", "relative_intensity": 0, "raman_active": false, "kinetic_energy": "O 93%", "motion": "bends PO₄ groups"}, {"frequency_cm-1": 535, "symmetry": "B2u (∥ b)", "relative_intensity": 10, "raman_active": false, "kinetic_energy": "O 67%, P 26%", "motion": "bends PO₄ groups"}, {"frequency_cm-1": 537, "symmetry": "Au", "relative_intensity": null, "raman_active": false, "kinetic_energy": "O 65%, P 24%", "motion": "bends PO₄ groups"}, {"frequency_cm-1": 568, "symmetry": "B1u (∥ c)", "relative_intensity": 2, "raman_active": false, "kinetic_energy": "O 75%, P 16%", "motion": "bends PO₄ groups"}, {"frequency_cm-1": 569, "symmetry": "B3u (∥ a)", "relative_intensity": 9, "raman_active": false, "kinetic_energy": "O 66%, P 25%", "motion": "bends PO₄ groups"}, {"frequency_cm-1": 569, "symmetry": "Ag", "relative_intensity": null, "raman_active": true, "kinetic_energy": "O 77%, P 22%", "motion": "bends PO₄ groups"}, {"frequency_cm-1": 577, "symmetry": "B3g", "relative_intensity": null, "raman_active": true, "kinetic_energy": "O 80%, P 20%", "motion": "bends PO₄ groups"}, {"frequency_cm-1": 580, "symmetry": "B1g", "relative_intensity": null, "raman_active": true, "kinetic_energy": "O 80%, P 18%", "motion": "bends PO₄ groups"}, {"frequency_cm-1": 587, "symmetry": "B2g", "relative_intensity": null, "raman_active": true, "kinetic_energy": "O 78%, P 19%", "motion": "bends PO₄ groups"}, {"frequency_cm-1": 626, "symmetry": "Ag", "relative_intensity": null, "raman_active": true, "kinetic_energy": "O 77%, P 23%", "motion": "bends PO₄ groups"}, {"frequency_cm-1": 632, "symmetry": "B1u (∥ c)", "relative_intensity": 10, "raman_active": false, "kinetic_energy": "O 68%, P 22%", "motion": "bends PO₄ groups"}, {"frequency_cm-1": 642, "symmetry": "B2g", "relative_intensity": null, "raman_active": true, "kinetic_energy": "O 79%, P 20%", "motion": "bends PO₄ groups"}, {"frequency_cm-1": 643, "symmetry": "B3u (∥ a)", "relative_intensity": 5, "raman_active": false, "kinetic_energy": "O 69%, P 22%", "motion": "bends PO₄ groups"}, {"frequency_cm-1": 934, "symmetry": "B2u (∥ b)", "relative_intensity": 100, "raman_active": false, "kinetic_energy": "O 59%, P 40%", "motion": "stretches P–O antisymmetrically"}, {"frequency_cm-1": 935, "symmetry": "B3u (∥ a)", "relative_intensity": 1, "raman_active": false, "kinetic_energy": "O 99%", "motion": "stretches P–O symmetrically"}, {"frequency_cm-1": 936, "symmetry": "B1u (∥ c)", "relative_intensity": 0, "raman_active": false, "kinetic_energy": "O 99%", "motion": "stretches P–O symmetrically"}, {"frequency_cm-1": 940, "symmetry": "B3g", "relative_intensity": null, "raman_active": true, "kinetic_energy": "O 58%, P 42%", "motion": "stretches P–O antisymmetrically"}, {"frequency_cm-1": 940, "symmetry": "B2g", "relative_intensity": null, "raman_active": true, "kinetic_energy": "O 98%", "motion": "stretches P–O symmetrically"}, {"frequency_cm-1": 940, "symmetry": "Ag", "relative_intensity": null, "raman_active": true, "kinetic_energy": "O 99%", "motion": "stretches P–O symmetrically"}, {"frequency_cm-1": 970, "symmetry": "Au", "relative_intensity": null, "raman_active": false, "kinetic_energy": "O 57%, P 42%", "motion": "stretches P–O antisymmetrically"}, {"frequency_cm-1": 977, "symmetry": "B1g", "relative_intensity": null, "raman_active": true, "kinetic_energy": "O 56%, P 43%", "motion": "stretches P–O antisymmetrically"}, {"frequency_cm-1": 996, "symmetry": "Ag", "relative_intensity": null, "raman_active": true, "kinetic_energy": "O 58%, P 42%", "motion": "stretches P–O antisymmetrically"}, {"frequency_cm-1": 1009, "symmetry": "B2g", "relative_intensity": null, "raman_active": true, "kinetic_energy": "O 58%, P 42%", "motion": "stretches P–O antisymmetrically"}, {"frequency_cm-1": 1020, "symmetry": "B3u (∥ a)", "relative_intensity": 95, "raman_active": false, "kinetic_energy": "O 60%, P 40%", "motion": "stretches P–O antisymmetrically"}, {"frequency_cm-1": 1074, "symmetry": "B1u (∥ c)", "relative_intensity": 71, "raman_active": false, "kinetic_energy": "O 56%, P 43%", "motion": "stretches P–O antisymmetrically"}, {"frequency_cm-1": 1075, "symmetry": "Ag", "relative_intensity": null, "raman_active": true, "kinetic_energy": "O 58%, P 42%", "motion": "stretches P–O antisymmetrically"}, {"frequency_cm-1": 1089, "symmetry": "B2g", "relative_intensity": null, "raman_active": true, "kinetic_energy": "O 57%, P 42%", "motion": "stretches P–O antisymmetrically"}, {"frequency_cm-1": 1102, "symmetry": "B3u (∥ a)", "relative_intensity": 3, "raman_active": false, "kinetic_energy": "O 55%, P 45%", "motion": "stretches P–O antisymmetrically"}, {"frequency_cm-1": 1133, "symmetry": "B1u (∥ c)", "relative_intensity": 9, "raman_active": false, "kinetic_energy": "O 56%, P 42%", "motion": "stretches P–O antisymmetrically"}]}, "structure": {"cell": {"a": 10.178, "b": 5.926, "c": 4.704}, "sites": [["Li", "4a", 0, 0, 0], ["Co", "4c", 0.2189, 0.25, 0.4796], ["P", "4c", 0.4049, 0.25, 0.916], ["O", "4c", 0.0454, 0.25, 0.7073], ["O", "4c", 0.402, 0.25, 0.2393], ["O", "8d", 0.1662, 0.5441, 0.2781]], "relaxed_in": "r²SCAN+U (U = 2.3 eV on Co)", "starting_structure": "a measured one from the Crystallography Open Database"}, "ground_state": {"method": "r²SCAN+U", "program": "dft", "energy_above_hull_meV_per_atom": 0, "magnetic_order": "antiferromagnetic"}, "notes_on_the_results": {"notes": ["The second strongest line, at 1020 cm⁻¹, is 95% as strong as the strongest, so a small error could make them change places.", "The Born charges, as means over directions and each element's atoms, are 1.11 for Li, 2.30 for Co, 3.43 for P and −1.71 for O. A line's dipole needn't follow from the mean Born charges, since their principal values run from −2.50 to −1.14 for O."]}, "run_times": {"this_property": ["r²SCAN+U finite-difference Γ-point phonons with their ground state (28 atoms, 36 k-points, spin-polarised): 1.7 h on 16 vCPUs (Intel Xeon).", "r²SCAN+U single point with Berry-phase polarisation, 26 runs (28 atoms, 60 k-points, spin-polarised): 13 to 40 s each on 16 vCPUs, summing to 9.1 min.", "HSE06 single point (28 atoms, 12 k-points, spin-polarised): 2.4 min on 16 vCPUs (AMD EPYC).", "HSE06 DFPT permittivity and Born charges with their ground state (28 atoms, 12 k-points, further k-points of its own for the field's response, spin-polarised): 4.7 min on 16 vCPUs (AMD EPYC).", "Together these used 32 vCPU-hours."]}}